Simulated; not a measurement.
{"formula": "GaC4N2H4Cl3", "space_group": "C2/c", "property": "orbital make-up of the electronic states", "method": {"name": "r²SCAN+rVV10, with Löwdin's projections of the states", "program": "our DFT code", "known_error": "In our tests on 61 crystals, our DFT code and VASP agreed within 0.05 eV on a centre and 1 point on a share nine times in ten, but another choice of orbitals often changes a share by 10 to 60% of itself, and typically moves a centre by 0.1 eV, or by 0.3 for an early metal's d and 0.7 for a metal's p."}, "notes": ["Our DFT code projects the states on free atoms' orbitals, made orthogonal by Löwdin's method, and our own script averages over energy, so counts and shares are approximate.", "A shell's centre is the mean energy of the middle 80% of its filled states, over all its element's atoms, and its marks are the means around their 10% and 90% points. Its count includes its share of the bonds, so a formally empty shell has one too.", "What a shell has below the lowest energy that is counted, as in the 2s bands of N, O and F, is left out, so its count can be short.", "Energies are from the valence-band top, and states are counted down to −12 eV, or −17 for Ga 4s. A shell may have gaps between its marks, so its centre is a mean and needn't be a level. Weight in a distant band can pull a mark far out, and the centre too.", "The shares of the highest filled and the lowest empty state are means over any states that are degenerate with them. Those within 0.3 eV can differ, since a flatter band nearby can outweigh that state.", "The rest of the states lies in shells that aren't named, such as most elements' outer s, or in no orbital, as between the atoms.", "The remaining notes are on the crystal's structure and ground state.", "The gap in r²SCAN+rVV10 is typically 20 to 30% too narrow, by our tests."], "structure": {"cell": {"a": 10.996, "b": 6.298, "c": 11.473, "beta": 101.4}, "sites": [["Ga", "4e", 0, 0.2205, 0.25], ["C", "8f", 0.1699, 0.0883, 0.4858], ["C", "8f", 0.2367, 0.3966, 0.4139], ["N", "8f", 0.1572, 0.2345, 0.4002], ["H", "8f", 0.1062, 0.0445, 0.9737], ["H", "8f", 0.2259, 0.4844, 0.8446], ["Cl", "4e", 0, 0.8728, 0.25], ["Cl", "8f", 0.1098, 0.3799, 0.135]], "relaxed_in": "r²SCAN+rVV10", "starting_structure": "a measured one from the Crystallography Open Database"}, "values": {"filled_shells": {"Ga 4s": {"electrons_per_atom": 0.8, "centre_eV": -6.99, "lower_mark_eV": -14.2, "upper_mark_eV": -3.8}, "Ga 4p": {"electrons_per_atom": 1.0, "centre_eV": -2.52, "lower_mark_eV": -5.5, "upper_mark_eV": -1.2}, "C 2p": {"electrons_per_atom": 2.7, "centre_eV": -4.82, "lower_mark_eV": -9.8, "upper_mark_eV": -0.6}, "N 2p": {"electrons_per_atom": 3.5, "centre_eV": -4.39, "lower_mark_eV": -9.8, "upper_mark_eV": -0.8}, "H 1s": {"electrons_per_atom": 0.7, "centre_eV": -5.4, "lower_mark_eV": -9.7, "upper_mark_eV": -2.8}, "Cl 3p": {"electrons_per_atom": 5.5, "centre_eV": -0.94, "lower_mark_eV": -2.9, "upper_mark_eV": -0.2}}, "shares_within_0.3_eV_of_the_valence_band_top_percent": {"Cl 3p": 72, "C 2p": 15, "N 2p": 9, "H 1s": 1, "the rest": 3}, "shares_within_0.3_eV_of_the_conduction_band_bottom_percent": {"N 2p": 52, "C 2p": 42, "Cl 3p": 2, "Ga 4p": 1, "the rest": 4}, "shares_of_the_highest_filled_state_percent": {"Cl 3p": 44, "N 2p": 24, "C 2p": 21, "H 1s": 4, "the rest": 7}, "shares_of_the_lowest_empty_state_percent": {"N 2p": 51, "C 2p": 42, "Ga 4p": 1, "Cl 3p": 1, "Ga 4s": 1, "the rest": 4}}, "ground_state": {"method": "r²SCAN+rVV10", "program": "our DFT code", "energy_above_hull_meV_per_atom": 205, "magnetic_order": "none"}, "run_times": {"this_property": ["Our DFT code, r²SCAN+rVV10 single point with density of states (28 atoms, 75 k-points, 605-point k-mesh for the density of states): 48 s on 16 vCPUs (AMD EPYC)."]}}